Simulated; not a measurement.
{"material": "amorphous SiO₂/largely crystalline HfO₂ with an oxide layer of 75% Sr and 25% Nb", "family": "dipole layers between amorphous silica and largely crystalline hafnia", "design": {"dopant": "Nb", "codopant": "Sr", "share": 75}, "added_cations_1e14_per_cm2": {"Nb": 1.81, "Sr": 5.44}, "method": "Learned potentials made this structure. NEP89 quenched the two films, and PET-MAD relaxed them, and then, with every mass set to 25 u, melted the middle of the stack at 5000 K, held it at 3200 K for 4.5 ps, cooled it to 1400 K in 9 ps and then to 100 K, and relaxed it. r²SCAN at 500 eV (PAW, Γ point, dipole correction) then relaxed it for up to 12 steps, towards 0.12 eV/Å. Atoms tagged 0 stayed where the potentials put them, and those tagged 2 moved as one body. The undoped stacks' and crystalline oxides' values were calculated beforehand in the DFT code, with the same PAW files. A threshold shift is the vacuum step of a blank, which is the same stack with a layer of HfO₂, less this stack's.", "check_against_measurements": "This method missed its check: for six elements, differences between mean shifts were 0.32 V off, where 0.25 was allowed and predicting no change gives 0.44. That supports a large change's direction, and not its size. The other quantities are unchecked. No measured shift was compared for Nb. Measured with Sr alone, in other stacks: the most negative of five caps of unknown dose (Kirsch et al., Applied Physics Letters, 2008), whose shifts were 0.25 to 0.6 V in size (Sivasubramani et al., VLSI Symposium 2007).", "limits": "There is no silicon channel, gate metal or fixed charge, and the layer was put at the interface by hand. The potentials have no explicit long-range electrostatics. PET-MAD's energies favour large dipoles more than r²SCAN's do, so it probably exaggerates differences between layers. The slab's free faces can set its gap. The melt's height is fixed by an assumed volume for each oxide, which the added thickness mostly repeats.", "note": "This is one small glass. Its step scatters from glass to glass by 0.6 to 1.2 V, depending on the layer, so only the mean of many is a prediction. A state's shares are as the DFT code divides it among the atoms, and another division would give other shares.", "zero_of_the_shifts": "The blank only adds HfO₂ to HfO₂, which should shift nothing, yet its vacuum step lies 0.26 ± 0.05 V from that of the stack with no layer, for an unknown cause. So the zero of these shifts is unsure by about that much, and those from the blank were mostly more negative than the measured ones.", "threshold_shift_of_all_cells_V": {"mean": -0.974, "standard_error": 0.083, "cells": 128, "mean_from_the_stack_with_no_layer": -0.709}, "r2SCAN": {"vacuum_step_hafnia_less_silica_eV": -1.103, "slab_gap_eV": 3.648, "highest_filled_state_shares": {"Si": 0.04, "O": 0.95, "Hf": 0.0, "Nb": 0.0, "Sr": 0.01}, "lowest_empty_state_shares": {"Si": 0.03, "O": 0.36, "Hf": 0.0, "Nb": 0.6, "Sr": 0.02}, "threshold_shift_V": -0.676, "largest_force_left_eV_per_angstrom": 0.073, "dopants": {"Nb": {"effective_coordination_number": 4.47, "oxygen_bond_angstrom": 1.906, "share_of_its_oxygens_on_Si": 0.56, "share_of_its_oxygens_on_Hf": 0.0}, "Sr": {"effective_coordination_number": 5.41, "oxygen_bond_angstrom": 2.537, "share_of_its_oxygens_on_Si": 0.44, "share_of_its_oxygens_on_Hf": 0.52}}, "Si_O_Si_bridges": 43, "oxygens_on_one_Si": 10, "O_O_bonds": 0}, "structure_from_the_learned_potentials": {"cell_angstrom": [10.5, 10.5, 29.0], "elements": "Si O O Si O O O O O O O O O O Si O O O O Si O Si O Si O O O Si O O Si O Si Si O O O O O Si O O Si Si Si Si Si O O O O O O Si Si O O O Si Si Si Si O O O O O O Si Si O O O O O Hf O O Hf Hf O O O Hf Hf O Hf O Hf O O Hf O O O O O O O O O O Hf Hf O Hf O Hf Hf Hf O O Hf O O O O O O O O Hf O O O O O O Hf O O Hf O Hf Hf O Hf O Hf Hf Hf O O O O O O Nb Sr O O O Sr Nb O O Sr O Sr O O Sr Sr", "tags": "0110000011001011011111110101001001100110111010111110011011000011000001101222211212122212221112222212212111211111211122111211212112221111222121221111111111111111111", "positions_angstrom": [[5.218, 5.362, 7.896], [7.526, 8.842, 13.451], [8.447, 3.7, 9.295], [4.324, 3.213, 6.007], [1.137, 1.319, 5.823], [6.629, 0.207, 6.025], [0.399, 10.289, 7.977], [4.559, 6.758, 7.337], [0.12, 2.113, 9.309], [0.687, 1.921, 12.598], [2.836, 3.386, 5.365], [2.194, 7.564, 6.553], [0.968, 8.776, 9.971], [7.838, 1.337, 8.143], [1.776, 2.29, 9.142], [4.04, 4.707, 11.908], [4.456, 1.588, 6.136], [8.973, 8.725, 9.648], [6.726, 8.499, 10.967], [7.094, 1.353, 13.536], [7.833, 6.329, 9.426], [3.86, 10.309, 9.081], [3.338, 1.036, 12.624], [2.914, 4.742, 13.11], [0.028, 6.51, 5.405], [6.757, 2.959, 13.566], [10.154, 7.907, 7.558], [0.821, 8.946, 11.592], [5.563, 3.87, 5.131], [4.366, 4.037, 7.43], [9.781, 1.166, 12.195], [4.326, 9.26, 6.184], [7.028, 4.199, 5.833], [9.022, 5.237, 8.98], [8.478, 6.842, 11.838], [3.38, 8.829, 8.549], [7.637, 2.713, 6.041], [4.335, 10.142, 10.589], [2.722, 3.246, 13.759], [1.472, 2.885, 6.102], [4.886, 5.229, 9.509], [4.86, 9.273, 12.866], [3.683, 10.07, 12.043], [0.607, 7.782, 6.235], [4.129, 3.937, 10.402], [0.201, 0.11, 6.356], [6.442, 9.338, 12.36], [5.25, 2.85, 10.48], [8.781, 1.301, 13.518], [6.238, 0.951, 14.863], [1.946, 0.853, 14.784], [1.792, 2.91, 7.693], [9.182, 0.542, 6.044], [8.036, 7.641, 10.467], [8.945, 2.113, 9.324], [9.522, 5.233, 7.454], [3.085, 5.819, 14.316], [2.633, 0.897, 9.116], [10.381, 8.952, 8.79], [7.81, 1.194, 6.541], [5.103, 0.162, 6.577], [3.623, 8.076, 7.124], [10.23, 5.579, 10.002], [8.819, 1.61, 10.894], [5.194, 0.178, 8.185], [0.514, 9.245, 5.52], [6.644, 5.122, 7.128], [0.252, 3.848, 5.628], [9.777, 5.136, 5.867], [2.105, 1.748, 13.48], [2.594, 3.376, 10.065], [8.309, 4.967, 5.145], [8.892, 9.996, 17.833], [5.453, 8.402, 22.044], [5.454, 5.684, 21.86], [1.956, 6.938, 23.442], [1.955, 5.684, 21.86], [10.139, 8.616, 15.066], [9.013, 5.981, 19.777], [5.451, 1.682, 23.433], [7.188, 9.695, 20.23], [3.701, 0.39, 23.798], [3.662, 9.628, 20.199], [7.202, 9.52, 22.33], [0.203, 4.275, 22.347], [1.95, 3.158, 22.051], [3.654, 8.385, 18.307], [7.2, 2.83, 23.867], [8.95, 1.683, 23.436], [8.953, 3.161, 22.055], [0.014, 3.137, 16.299], [3.574, 3.189, 18.45], [6.879, 1.552, 19.236], [7.202, 8.084, 23.864], [1.946, 0.434, 21.847], [8.957, 5.689, 21.866], [8.95, 0.436, 21.847], [1.955, 8.405, 22.043], [9.008, 4.781, 18.155], [0.201, 2.829, 23.869], [5.451, 0.432, 21.846], [7.344, 3.033, 16.558], [3.703, 4.272, 22.34], [2.048, 0.404, 19.655], [0.206, 10.172, 20.14], [5.496, 5.801, 19.573], [3.704, 8.086, 23.862], [1.86, 5.816, 19.794], [7.474, 3.31, 18.535], [0.207, 3.472, 18.165], [7.269, 4.494, 20.228], [3.637, 4.453, 20.17], [5.454, 6.936, 23.443], [4.203, 2.386, 16.688], [3.551, 6.976, 19.738], [5.178, 9.676, 18.005], [7.2, 0.388, 23.803], [3.706, 5.641, 23.815], [3.94, 1.614, 19.595], [5.407, 8.183, 15.405], [1.99, 4.706, 18.052], [3.704, 9.521, 22.326], [5.494, 4.127, 18.387], [0.24, 4.478, 20.225], [7.204, 5.641, 23.82], [2.905, 7.563, 16.625], [8.954, 8.407, 22.052], [0.247, 6.928, 19.338], [8.814, 0.315, 19.547], [5.453, 3.157, 22.048], [0.211, 5.642, 23.823], [1.95, 1.682, 23.434], [1.66, 2.098, 18.61], [5.472, 0.236, 19.714], [5.704, 2.996, 15.522], [7.279, 6.887, 19.377], [0.205, 9.523, 22.328], [0.198, 0.388, 23.803], [8.956, 6.94, 23.448], [4.541, 6.572, 15.76], [7.203, 4.275, 22.345], [2.214, 9.834, 17.983], [3.701, 2.83, 23.864], [0.208, 8.086, 23.862], [6.676, 0.454, 12.252], [2.315, 9.231, 12.134], [5.129, 6.778, 17.775], [10.298, 5.617, 11.971], [4.179, 10.29, 15.528], [5.552, 4.908, 15.267], [10.039, 5.955, 13.972], [9.289, 2.216, 18.913], [0.207, 0.274, 16.322], [8.964, 7.655, 14.053], [0.277, 7.645, 12.319], [1.538, 5.048, 12.293], [1.039, 6.43, 15.834], [9.226, 4.19, 12.263], [6.872, 4.24, 11.45], [8.07, 6.834, 15.374], [10.254, 10.141, 11.924], [7.196, 8.314, 17.231], [8.85, 4.004, 14.808]]}, "structure_after_r2SCAN": {"cell_angstrom": [10.5, 10.5, 29.0], "elements": "Si O O Si O O O O O O O O O O Si O O O O Si O Si O Si O O O Si O O Si O Si Si O O O O O Si O O Si Si Si Si Si O O O O O O Si Si O O O Si Si Si Si O O O O O O Si Si O O O O O Hf O O Hf Hf O O O Hf Hf O Hf O Hf O O Hf O O O O O O O O O O Hf Hf O Hf O Hf Hf Hf O O Hf O O O O O O O O Hf O O O O O O Hf O O Hf O Hf Hf O Hf O Hf Hf Hf O O O O O O Nb Sr O O O Sr Nb O O Sr O Sr O O Sr Sr", "tags": "0110000011001011011111110101001001100110111010111110011011000011000001101222211212122212221112222212212111211111211122111211212112221111222121221111111111111111111", "positions_angstrom": [[5.218, 5.362, 7.896], [7.541, 8.74, 13.348], [8.457, 3.663, 9.283], [4.324, 3.213, 6.007], [1.137, 1.319, 5.823], [6.629, 0.207, 6.025], [0.399, 10.289, 7.977], [4.559, 6.758, 7.337], [0.123, 2.111, 9.282], [0.711, 1.817, 12.492], [2.836, 3.386, 5.365], [2.194, 7.564, 6.553], [0.996, 8.742, 9.928], [7.838, 1.337, 8.143], [1.774, 2.267, 9.129], [4.078, 4.593, 11.864], [4.456, 1.588, 6.136], [8.981, 8.687, 9.653], [6.688, 8.338, 10.889], [7.104, 1.215, 13.322], [7.836, 6.27, 9.384], [3.862, 10.306, 9.063], [3.363, 0.956, 12.523], [2.907, 4.587, 13.009], [0.028, 6.51, 5.405], [6.759, 2.81, 13.323], [10.154, 7.907, 7.558], [0.863, 8.83, 11.55], [5.563, 3.87, 5.131], [4.366, 4.037, 7.43], [9.812, 1.039, 12.116], [4.326, 9.26, 6.184], [7.028, 4.199, 5.833], [9.031, 5.189, 8.967], [8.505, 6.754, 11.782], [3.38, 8.829, 8.549], [7.637, 2.713, 6.041], [4.37, 10.084, 10.545], [2.745, 3.107, 13.698], [1.472, 2.885, 6.102], [4.894, 5.218, 9.502], [4.882, 9.188, 12.798], [3.706, 9.978, 11.979], [0.607, 7.782, 6.235], [4.154, 3.872, 10.337], [0.201, 0.11, 6.356], [6.448, 9.217, 12.258], [5.297, 2.809, 10.357], [8.787, 1.168, 13.416], [6.205, 0.792, 14.61], [1.948, 0.666, 14.636], [1.792, 2.91, 7.693], [9.182, 0.542, 6.044], [8.05, 7.565, 10.419], [8.95, 2.078, 9.303], [9.522, 5.233, 7.454], [2.999, 5.696, 14.176], [2.624, 0.871, 9.11], [10.381, 8.952, 8.79], [7.81, 1.194, 6.541], [5.103, 0.162, 6.577], [3.623, 8.076, 7.124], [10.264, 5.564, 9.931], [8.861, 1.472, 10.826], [5.194, 0.178, 8.185], [0.514, 9.245, 5.52], [6.644, 5.122, 7.128], [0.252, 3.848, 5.628], [9.777, 5.136, 5.867], [2.115, 1.623, 13.385], [2.615, 3.34, 10.033], [8.309, 4.967, 5.145], [8.859, 9.743, 17.549], [5.43, 8.116, 21.723], [5.431, 5.397, 21.539], [1.933, 6.652, 23.121], [1.932, 5.398, 21.539], [10.118, 8.406, 14.943], [9.003, 5.695, 19.458], [5.428, 1.396, 23.112], [7.16, 9.426, 19.909], [3.678, 0.103, 23.477], [3.647, 9.365, 19.896], [7.179, 9.234, 22.009], [0.18, 3.989, 22.027], [1.927, 2.871, 21.73], [3.649, 8.148, 18.067], [7.176, 2.544, 23.546], [8.926, 1.396, 23.115], [8.929, 2.875, 21.734], [-0.009, 2.826, 16.0], [3.539, 2.92, 18.14], [6.868, 1.295, 18.933], [7.178, 7.798, 23.543], [1.923, 0.148, 21.526], [8.933, 5.403, 21.545], [8.926, 0.149, 21.526], [1.931, 8.118, 21.723], [8.995, 4.513, 17.819], [0.177, 2.543, 23.548], [5.428, 0.146, 21.525], [7.286, 2.833, 16.258], [3.679, 3.986, 22.019], [2.025, 0.152, 19.351], [0.183, 9.905, 19.825], [5.48, 5.525, 19.278], [3.681, 7.8, 23.542], [1.85, 5.533, 19.481], [7.458, 3.044, 18.22], [0.189, 3.204, 17.85], [7.262, 4.214, 19.908], [3.599, 4.171, 19.859], [5.43, 6.65, 23.122], [4.179, 2.135, 16.399], [3.521, 6.699, 19.464], [5.16, 9.44, 17.712], [7.176, 0.102, 23.482], [3.683, 5.355, 23.494], [3.915, 1.352, 19.284], [5.402, 7.977, 15.154], [1.973, 4.441, 17.727], [3.68, 9.235, 22.005], [5.464, 3.875, 18.09], [0.215, 4.209, 19.906], [7.18, 5.355, 23.499], [2.905, 7.364, 16.388], [8.93, 8.121, 21.731], [0.24, 6.631, 18.95], [8.787, 0.062, 19.252], [5.43, 2.87, 21.728], [0.188, 5.356, 23.502], [1.926, 1.396, 23.114], [1.635, 1.838, 18.312], [5.459, -0.002, 19.411], [5.647, 2.807, 15.227], [7.273, 6.604, 19.095], [0.181, 9.237, 22.007], [0.175, 0.102, 23.482], [8.932, 6.653, 23.127], [4.526, 6.38, 15.516], [7.179, 3.989, 22.024], [2.203, 9.586, 17.702], [3.677, 2.544, 23.543], [0.184, 7.799, 23.541], [6.726, 0.308, 12.037], [2.352, 9.123, 12.098], [5.123, 6.549, 17.52], [10.339, 5.475, 11.886], [4.159, 10.093, 15.353], [5.487, 4.712, 14.945], [10.071, 5.788, 13.851], [9.27, 1.95, 18.587], [0.136, 0.088, 16.062], [8.945, 7.486, 13.894], [0.335, 7.492, 12.214], [1.548, 4.818, 12.151], [0.982, 6.277, 15.758], [9.2, 4.083, 12.097], [6.825, 4.301, 11.386], [8.027, 6.598, 15.154], [10.286, 10.004, 11.918], [7.169, 8.084, 16.99], [8.835, 3.834, 14.616]]}, "run_times": ["melt and quench of 2 cells with the learned potential PET-MAD, 64 runs (163 atoms): 3,030 to 8,620 s each on 4 vCPUs (AMD EPYC, Intel Xeon).", "r²SCAN relaxation, 128 runs (163 atoms): 146 to 1,236 s each on 16 vCPUs (AMD EPYC, Intel Xeon).", "HSE06 single point, 4 runs (163 atoms): 432 to 804 s each on 16 vCPUs (AMD EPYC)."]}